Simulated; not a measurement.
{"material": "YCoGe2", "structure_type": "space group Cmcm", "space_group": "Cmcm (63)", "method": "Plane-wave PAW DFT, on a perfect, fully ordered crystal. r²SCAN, PBEsol and RPBE each relaxed it at 0 K within its space group, and searched its primitive cell for a lower electronic or magnetic state. Each keeps its own lattice. The main method is r²SCAN, whose lattice and moments any further method takes, with no such search. Spin–orbit coupling is left out unless it's named. The linearised Boltzmann equation was solved with harmonic phonons and their couplings from density-functional perturbation theory. It leaves out thermal expansion, anharmonicity, defects, and scattering by other electrons or by spins. A mean resistivity is that of the mean conductivity. A mean free path is the Fermi surface's ρλ over the resistivity, unless it's weighted by the current.", "lab_check": "This method missed its lab check. At room temperature the main method differed from the measured phonon-limited resistivities of 10 compounds by a factor of 1.6 on average (7 too low). Studies of one compound can differ by 70%. It differed from 16 less certain values, most of which include defects' resistance, by a factor of 1.9 on average (15 too low).", "conventional_cell_by_method": {"r²SCAN": {"a_A": 4.1337, "b_A": 16.4335, "c_A": 4.1242}, "PBEsol": {"a_A": 4.0867, "b_A": 16.3576, "c_A": 4.108}, "RPBE": {"a_A": 4.1822, "b_A": 16.7023, "c_A": 4.2017}}, "primitive_cell_in_r²SCAN": {"vectors_A": [[2.0668, -8.2167, 0.0], [2.0668, 8.2167, 0.0], [0.0, 0.0, 4.1242]], "fractional_sites": [["Y", 0.8903, 0.1097, 0.25], ["Y", 0.1097, 0.8903, 0.75], ["Co", 0.6813, 0.3187, 0.25], ["Co", 0.3187, 0.6813, 0.75], ["Ge", 0.545, 0.455, 0.25], ["Ge", 0.455, 0.545, 0.75], ["Ge", 0.2505, 0.7495, 0.25], ["Ge", 0.7495, 0.2505, 0.75]]}, "by_method": {"r²SCAN": {"resistivity_uohm_cm": {"295 K": {"along a": 17.4, "along b": 59.3, "along c": 13.9, "mean": 20.5}, "373 K": {"along a": 22.5, "along b": 76.5, "along c": 18.0, "mean": 26.5}, "673 K": {"along a": 42.2, "along b": 143.0, "along c": 34.0, "mean": 49.9}}, "at_295_K": {"mean_free_path_nm": {"along a": 6.66, "along b": 6.1, "along c": 6.68}, "current_weighted_mean_free_path_nm": {"along a": 7.04, "along b": 6.47, "along c": 6.85}}, "on_the_0_K_Fermi_surface": {"electron_phonon_coupling": 0.403, "transport_coupling": {"along a": 0.386, "along b": 0.409, "along c": 0.402}, "log_mean_phonon_meV": 14.8, "squared_plasma_energy_eV2": {"along a": 24.9, "along b": 7.88, "along c": 32.2}}}, "PBEsol": {"resistivity_uohm_cm": {"295 K": {"along a": 17.8, "along b": 59.9, "along c": 14.2, "mean": 20.9}, "373 K": {"along a": 23.1, "along b": 77.3, "along c": 18.3, "mean": 27.1}, "673 K": {"along a": 43.7, "along b": 145.0, "along c": 35.0, "mean": 51.5}}, "at_295_K": {"mean_free_path_nm": {"along a": 6.33, "along b": 5.74, "along c": 6.44}, "current_weighted_mean_free_path_nm": {"along a": 6.75, "along b": 6.13, "along c": 6.66}}, "on_the_0_K_Fermi_surface": {"electron_phonon_coupling": 0.396, "transport_coupling": {"along a": 0.376, "along b": 0.402, "along c": 0.387}, "log_mean_phonon_meV": 14.4, "squared_plasma_energy_eV2": {"along a": 24.2, "along b": 7.73, "along c": 31.2}}}, "RPBE": {"resistivity_uohm_cm": {"295 K": {"along a": 21.4, "along b": 70.2, "along c": 16.9, "mean": 24.9}, "373 K": {"along a": 27.5, "along b": 90.4, "along c": 21.7, "mean": 32.1}, "673 K": {"along a": 51.7, "along b": 169.0, "along c": 41.2, "mean": 60.6}}, "at_295_K": {"mean_free_path_nm": {"along a": 5.47, "along b": 5.02, "along c": 5.56}, "current_weighted_mean_free_path_nm": {"along a": 5.84, "along b": 5.42, "along c": 5.76}}, "on_the_0_K_Fermi_surface": {"electron_phonon_coupling": 0.455, "transport_coupling": {"along a": 0.421, "along b": 0.447, "along c": 0.442}, "log_mean_phonon_meV": 13.1, "squared_plasma_energy_eV2": {"along a": 22.0, "along b": 7.23, "along c": 29.1}}}, "r²SCAN with spin–orbit coupling": {"resistivity_uohm_cm": {"295 K": {"along a": 17.6, "along b": 61.4, "along c": 14.2, "mean": 20.9}, "373 K": {"along a": 22.7, "along b": 79.2, "along c": 18.3, "mean": 27.0}, "673 K": {"along a": 42.8, "along b": 148.0, "along c": 34.6, "mean": 50.8}}, "at_295_K": {"mean_free_path_nm": {"along a": 6.59, "along b": 6.03, "along c": 6.61}, "current_weighted_mean_free_path_nm": {"along a": 6.96, "along b": 6.4, "along c": 6.79}}, "on_the_0_K_Fermi_surface": {"electron_phonon_coupling": 0.403, "transport_coupling": {"along a": 0.386, "along b": 0.41, "along c": 0.403}, "log_mean_phonon_meV": 14.8, "squared_plasma_energy_eV2": {"along a": 24.6, "along b": 7.62, "along c": 31.7}}}}, "mean_resistivity_at_295_K": {"range_across_methods_as_percent_of_their_mean": 20.0, "over_copper's_in_the_same_functional": {"r²SCAN": 12.4, "PBEsol": 12.9, "RPBE": 13.4, "r²SCAN with spin–orbit coupling": 12.6}}, "convergence_in_r²SCAN_at_295_K": {"meshes": {"electrons": [16, 16, 16], "phonons": [4, 4, 4], "scattering": [16, 16, 16]}, "compared_with": "only a scattering mesh of half the divisions", "largest_change_of_the_resistivity_along_an_axis_percent": 0.7}, "run_times": ["r²SCAN relaxation of the crystal, with a search for lower electronic states, in the DFT code (8 atoms): 273 s on 32 vCPUs (AMD EPYC).", "PBEsol relaxation of the crystal, with a search for lower electronic states, in the DFT code (8 atoms): 122 s on 32 vCPUs (AMD EPYC).", "RPBE relaxation of the crystal, with a search for lower electronic states, in the DFT code (8 atoms): 184 s on 32 vCPUs (Intel Xeon).", "r²SCAN phonons and phonon-limited resistivity, in the DFT code, 2 runs (8 atoms): 11,069 to 11,628 s each on 32 vCPUs (AMD EPYC 9755, Intel Xeon).", "PBEsol phonons and phonon-limited resistivity, in the DFT code (8 atoms): 1,641 s on 32 vCPUs (AMD EPYC).", "RPBE phonons and phonon-limited resistivity, in the DFT code, 2 runs (8 atoms): 3,067 to 5,627 s each on 32 vCPUs (AMD EPYC, AMD EPYC 9755).", "phonons and phonon-limited resistivity in the DFT code, with no result as it passed its time limit, 2 runs: 43,204 s each on 32 vCPUs (AMD EPYC, Intel Xeon).", "r²SCAN with spin–orbit coupling phonons and phonon-limited resistivity, in the DFT code, 2 runs (8 atoms): 5,087 to 5,115 s each on one H100.", "PBEsol phonons and phonon-limited resistivity, in the DFT code (8 atoms): 156 s on one H100."]}